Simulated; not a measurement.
{"formula": "C8H5ClN2O", "space_group": "P2_1/c", "property": "refractive index and optical absorption", "method": {"name": "r²SCAN+rVV10 by independent particles, moved to HSE06's gap, without excitons, local fields, phonons or spin–orbit coupling", "program": "dft", "known_error": "In our tests on three crystals of molecules or rare-gas atoms the refractive index was 6 to 9% too high, partly because their relaxed cells are denser than the measured ones."}, "notes": ["Local fields, which are strong in a molecule or a molecular ion, would lower the index most along its bonds, and can halve the birefringence, though they hardly changed a carbonate's.", "The onsets rest on HSE06's gap, which is too narrow in such crystals, and leave out excitons, which lower a real edge and so take back much of that error, or reverse it. In our two tests, that gap lay 0.3 and 0.4 eV above the measured edge of absorption.", "Coordinates of k are in the reciprocal axes of the conventional cell.", "The remaining notes are on the crystal's structure and ground state.", "In a crystal of molecules, the gap in r²SCAN+rVV10 was typically 35 to 45% narrower than by G₀W₀ in our tests."], "structure": {"cell": {"a": 5.619, "b": 4.754, "c": 26.127, "beta": 91.9}, "sites": [["C", "4e", 0.0081, 0.1083, 0.3763], ["C", "4e", 0.0265, 0.2203, 0.5604], ["C", "4e", 0.043, 0.0631, 0.8064], ["C", "4e", 0.0831, 0.7327, 0.1688], ["C", "4e", 0.2015, 0.6409, 0.9637], ["C", "4e", 0.2305, 0.2011, 0.397], ["C", "4e", 0.2642, -0.0206, 0.8273], ["C", "4e", 0.3594, 0.0885, 0.8726], ["H", "4e", 0.0266, 0.468, 0.7286], ["H", "4e", 0.1231, 0.1118, 0.0417], ["H", "4e", 0.2545, 0.6619, 0.1839], ["H", "4e", 0.4729, 0.1449, 0.4591], ["H", "4e", 0.4698, 0.5167, 0.612], ["O", "4e", 0.2848, 0.7407, 0.5028], ["N", "4e", 0.1188, 0.1017, 0.6009], ["N", "4e", 0.3161, 0.0758, 0.4411], ["Cl", "4e", 0.4223, 0.7698, 0.294]], "relaxed_in": "r²SCAN+rVV10", "starting_structure": "a measured one from the Crystallography Open Database"}, "values": {"refractive_index_at_long_wavelengths": 1.95, "electronic_permittivity": 3.8, "refractive_index_at_589_nm": 2.07, "refractive_index_at_589_nm_by_polarisation": {"at 8° from a": 1.88, "along b": 2.11, "nearly perpendicular to the ab plane": 2.19}, "birefringence_at_long_wavelengths": 0.247, "birefringence_at_589_nm": 0.311, "abbe_number": 9.3, "onset_of_direct_absorption_at_1_per_μm_eV": 3.28, "onset_above_band_gap_eV": 0.08, "onset_of_direct_absorption_at_10_per_μm_eV": 3.35, "direct_absorption_at_589_nm_per_μm": 0, "efficiency_of_an_ideal_solar_cell_0.5_μm_thick_by_direct_absorption_percent": 2.4}, "ground_state": {"method": "r²SCAN+rVV10", "program": "dft", "energy_above_hull_meV_per_atom": 277, "magnetic_order": "none"}, "notes_on_the_results": {"notes": ["Every transition is moved up by 0.72 eV, which makes the least direct gap 3.21 eV, as in HSE06. That is also its band gap.", "The transition across r²SCAN+rVV10's least direct gap, at the zone-boundary point k = (0.5, 0.5, −0.5), is forbidden or nearly so: its Kane energy 2|p|²/m is under 0.01 eV. The first transition at that point whose mean Kane energy is 1 eV or more lies 0.13 eV higher.", "Some polarisation reaches 1 per μm at 3.25 eV, and at 3.56 eV all of them do, a spread of 0.31 eV. The first polarisation lies along b and the last at 23° from a, 90° apart.", "Up to 10 eV, the mean ε₂, smoothed by 0.1 eV, has 6 peaks, of which the lowest in energy and the most prominent are 4.6 at 3.5 eV, 3.9 at 4.1 eV, 4.5 at 5.2 eV and 5.3 at 5.8 eV."]}, "run_times": {"this_property": ["HSE06 single point with band energies (68 atoms, 18 k-points, bands at 7 k-points): 66 s on 32 vCPUs (Intel Xeon).", "r²SCAN+rVV10 single point with independent-particle optics (68 atoms, 30 k-points, 287 bands, k·p interpolation between the k-points): 64 s on 16 vCPUs (Intel Xeon).", "r²SCAN+rVV10 single point with independent-particle optics (68 atoms, 30 k-points, 1 k-point for the optics, 89 empty bands): 41 s on 16 vCPUs (Intel Xeon).", "Together these used 63 vCPU-minutes."]}}